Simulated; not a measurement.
{"material": "amorphous SiO₂/largely crystalline HfO₂ with an oxide layer of Sc, at 3.6×10¹⁴ cations/cm²", "family": "thinner and thicker dipole layers between amorphous silica and largely crystalline hafnia", "design": {"dopant": "Sc", "codopant": null, "share": 50, "cations": 4}, "added_cations_1e14_per_cm2": {"Sc": 3.63}, "method": "Learned potentials made this structure. NEP89 quenched the two films, and PET-MAD relaxed them, and then, with every mass set to 25 u, melted the middle of the stack at 5000 K, held it at 3200 K for 4.5 ps, cooled it to 1400 K in 9 ps and then to 100 K, and relaxed it. r²SCAN at 500 eV (PAW, Γ point, dipole correction) then relaxed it for up to 12 steps, towards 0.12 eV/Å. Atoms tagged 0 stayed where the potentials put them, and those tagged 2 moved as one body. The undoped stacks' and crystalline oxides' values were calculated beforehand in the DFT code, with the same PAW files. A threshold shift is the vacuum step of a blank, which is the same stack with a layer of HfO₂, less this stack's. The blank's layer has as many cations as this one. What HSE06 adds to the blank is taken from a blank with eight. No cell was tested for whether bonds still join the silica to the hafnia.", "check_against_measurements": "At this dose the method failed its check. With La, Al and Y, mean shifts from the blank were 0.165 V off, where predicting no shift gives 0.166, though the three came out in the measured order. From the stack with no layer, which wasn't the check's zero, they were 0.05 V off. The measured values were interpolated or scaled from other doses, and the other elements and quantities are unchecked at this one. Measured with Sc alone, in other stacks: −0.05 V for a whole film of its oxide, with fixed charge taken out (Adachi et al., ECS Transactions 11(4), 157, 2007).", "limits": "There is no silicon channel, gate metal or fixed charge, and the layer was put at the interface by hand. The potentials have no explicit long-range electrostatics. PET-MAD's energies favour large dipoles more than r²SCAN's do, so it probably exaggerates differences between layers. The slab's free faces can set its gap. The melt's height is fixed by an assumed volume for each oxide, which the added thickness mostly repeats.", "note": "This is one small glass. Its step scatters from glass to glass by 0.6 to 1.2 V, depending on the layer, so only the mean of many is a prediction. A state's shares are as the DFT code divides it among the atoms, and another division would give other shares.", "zero_of_the_shifts": "The blank only adds HfO₂ to HfO₂, which should shift nothing, yet its vacuum step lies 0.21 ± 0.05 V from that of the stack with no layer, for an unknown cause. So the zero of these shifts is unsure by about that much, and those from the blank were mostly more negative than the measured ones. This layer's mean shift is negative from the blank and positive from the stack with no layer, so the calculation doesn't show which way it moves a threshold.", "threshold_shift_of_all_cells_V": {"mean": -0.007, "standard_error": 0.067, "cells": 128, "mean_from_the_stack_with_no_layer": 0.206}, "r2SCAN": {"vacuum_step_hafnia_less_silica_eV": -0.799, "slab_gap_eV": 4.295, "highest_filled_state_shares": {"O": 0.94, "Si": 0.0, "Hf": 0.03, "Sc": 0.03}, "lowest_empty_state_shares": {"O": 0.43, "Si": 0.02, "Hf": 0.25, "Sc": 0.31}, "threshold_shift_V": -0.711, "largest_force_left_eV_per_angstrom": 0.575, "dopants": {"Sc": {"effective_coordination_number": 4.8, "oxygen_bond_angstrom": 2.076, "share_of_its_oxygens_on_Si": 0.5, "share_of_its_oxygens_on_Hf": 0.62}}, "Si_O_Si_bridges": 45, "oxygens_on_one_Si": 6, "O_O_bonds": 0}, "structure_from_the_learned_potentials": {"cell_angstrom": [10.5, 10.5, 28.0], "elements": "O O O O O O Si O Si Si Si O O O O O Si Si Si O O O O O O Si Si Si O O O Si O O O O Si O O O O Si O O O O Si Si O O Si Si O O Si O O O O O Si Si Si Si O O O Si O O O Si O O Hf O O Hf O Hf O O O Hf O Hf O O O O Hf O Hf Hf Hf Hf O O O O O O Hf O O O Hf O Hf O O O O Hf O O Hf Hf O O O Hf O O Hf O Hf O O O Hf Hf O O O Hf Hf O O O O Hf O O O O O O Sc Sc O Sc O Sc", "tags": "1011100110110100010100100110001000010111100100001000111100111110010101012111221222212211122121112112112221111211222212122112211221112212211122211111111111", "positions_angstrom": [[7.902, 2.498, 10.346], [5.072, 6.774, 6.788], [5.962, 5.806, 9.998], [7.782, 4.653, 11.85], [0.586, 8.325, 12.223], [7.881, 7.636, 6.451], [1.552, 8.604, 6.794], [6.169, 8.455, 11.017], [4.379, 5.441, 10.001], [4.148, 9.952, 6.626], [7.095, 9.664, 11.636], [3.839, 6.511, 11.085], [2.979, 3.093, 6.695], [3.268, 2.314, 12.452], [3.766, 5.393, 8.518], [9.77, 1.144, 8.883], [4.413, 2.364, 6.927], [5.417, 0.04, 14.015], [8.202, 1.289, 9.287], [4.011, 3.964, 10.536], [1.189, 4.68, 8.277], [5.832, 3.13, 6.619], [1.717, 0.138, 12.515], [2.469, 7.542, 7.658], [9.342, 5.638, 5.73], [0.924, 6.783, 11.927], [3.177, 0.743, 12.172], [9.357, 4.074, 6.177], [6.7, 7.83, 8.643], [0.802, 9.751, 7.657], [1.095, 6.514, 10.3], [0.252, 5.694, 9.138], [4.373, 0.968, 6.079], [9.897, 6.681, 8.138], [2.63, 5.498, 6.195], [8.23, 6.913, 10.666], [3.447, 0.871, 9.08], [5.568, 9.176, 14.886], [0.632, 9.886, 10.229], [5.822, 2.894, 11.995], [10.076, 5.948, 12.342], [7.42, 2.819, 6.899], [1.883, 1.278, 8.897], [4.118, 4.673, 13.058], [0.444, 3.66, 6.089], [4.423, 2.023, 8.515], [1.805, 4.212, 6.82], [0.62, 0.262, 8.896], [7.801, 8.839, 12.904], [3.784, 10.035, 8.219], [9.432, 7.019, 6.598], [6.34, 7.835, 7.065], [5.668, 1.332, 14.969], [9.694, 4.825, 10.007], [6.74, 7.232, 10.115], [2.181, 6.466, 12.92], [8.34, 2.939, 5.491], [7.462, 1.465, 7.832], [4.93, 7.032, 13.53], [3.685, 0.481, 10.663], [4.328, 3.456, 12.033], [8.939, 5.564, 11.233], [3.808, 6.254, 12.715], [3.541, 6.37, 7.243], [8.438, 3.956, 7.575], [6.176, 0.172, 12.571], [2.795, 9.296, 5.921], [7.429, 3.058, 11.812], [5.598, 9.187, 6.501], [7.706, 10.474, 10.289], [0.24, 7.899, 6.054], [0.43, 9.869, 11.815], [7.791, 3.142, 20.491], [6.228, 3.246, 16.646], [2.242, 6.707, 18.324], [0.848, 6.485, 16.795], [7.79, 10.144, 20.492], [3.952, 1.389, 20.988], [0.424, 8.909, 15.119], [1.287, 6.638, 22.084], [7.834, 1.391, 22.449], [10.319, 6.64, 20.69], [10.318, 3.14, 20.692], [7.572, 3.192, 18.37], [2.581, 4.888, 22.46], [1.287, 3.138, 22.084], [1.176, 8.545, 18.153], [6.411, 1.559, 18.601], [8.91, 1.529, 18.771], [7.834, 4.89, 22.447], [6.541, 3.137, 22.078], [3.708, 8.449, 18.808], [9.204, 4.889, 20.976], [2.277, 3.117, 18.343], [4.88, 4.964, 17.198], [7.702, 10.138, 18.39], [0.141, 1.388, 22.504], [1.174, 1.276, 18.375], [8.717, 0.984, 15.35], [5.395, 1.387, 22.509], [3.725, 3.218, 16.906], [3.842, 0.013, 13.508], [1.287, 10.137, 22.084], [0.14, 4.889, 22.506], [2.541, 6.642, 20.502], [6.394, 8.329, 18.584], [10.244, 4.876, 17.334], [8.932, 4.818, 18.894], [5.054, 1.512, 17.118], [10.317, 10.138, 20.693], [8.331, 8.364, 15.437], [3.72, 1.353, 18.762], [5.065, 10.138, 20.697], [6.541, 6.637, 22.077], [2.582, 1.392, 22.461], [5.394, 8.387, 22.509], [4.998, 8.44, 17.114], [9.204, 1.389, 20.976], [9.428, 10.083, 17.29], [2.539, 3.143, 20.501], [7.792, 6.642, 20.491], [7.522, 6.658, 18.349], [3.672, 6.66, 16.904], [2.582, 8.39, 22.458], [3.954, 8.388, 20.987], [8.895, 8.239, 18.79], [9.975, 8.128, 16.78], [5.394, 4.888, 22.509], [7.833, 8.39, 22.446], [8.83, 3.264, 16.683], [2.348, 10.15, 18.407], [10.144, 1.509, 16.863], [0.14, 8.387, 22.506], [5.065, 3.138, 20.697], [8.85, 6.35, 16.872], [6.541, 10.137, 22.078], [9.205, 8.388, 20.976], [1.202, 4.914, 18.755], [6.366, 4.946, 18.559], [6.088, 10.211, 17.111], [5.066, 6.637, 20.695], [3.952, 4.888, 20.988], [2.539, 10.144, 20.502], [3.703, 4.917, 18.832], [8.049, 2.521, 13.179], [1.07, 0.951, 15.569], [6.13, 6.727, 16.533], [0.862, 3.27, 16.869], [6.731, 7.679, 14.368], [9.178, 9.804, 14.283], [9.687, 0.055, 12.484], [7.525, 2.438, 15.029], [3.416, 10.027, 16.618], [2.044, 10.047, 14.911]]}, "structure_after_r2SCAN": {"cell_angstrom": [10.5, 10.5, 28.0], "elements": "O O O O O O Si O Si Si Si O O O O O Si Si Si O O O O O O Si Si Si O O O Si O O O O Si O O O O Si O O O O Si Si O O Si Si O O Si O O O O O Si Si Si Si O O O Si O O O Si O O Hf O O Hf O Hf O O O Hf O Hf O O O O Hf O Hf Hf Hf Hf O O O O O O Hf O O O Hf O Hf O O O O Hf O O Hf Hf O O O Hf O O Hf O Hf O O O Hf Hf O O O Hf Hf O O O O Hf O O O O O O Sc Sc O Sc O Sc", "tags": "1011100110110100010100100110001000010111100100001000111100111110010101012111221222212211122121112112112221111211222212122112211221112212211122211111111111", "positions_angstrom": [[7.885, 2.529, 10.303], [5.072, 6.774, 6.788], [6.039, 5.776, 9.975], [7.977, 4.577, 11.992], [0.793, 8.427, 12.192], [7.881, 7.636, 6.451], [1.552, 8.604, 6.794], [6.154, 8.45, 10.972], [4.462, 5.396, 9.966], [4.148, 9.952, 6.626], [7.01, 9.713, 11.575], [3.863, 6.461, 11.009], [2.979, 3.093, 6.695], [3.35, 2.36, 12.411], [3.766, 5.393, 8.518], [9.77, 1.144, 8.883], [4.413, 2.364, 6.927], [5.173, 0.122, 13.8], [8.202, 1.289, 9.287], [4.239, 3.905, 10.531], [1.189, 4.68, 8.277], [5.832, 3.13, 6.619], [1.496, 0.46, 12.289], [2.469, 7.542, 7.658], [9.342, 5.638, 5.73], [0.999, 6.86, 11.897], [3.053, 0.832, 12.052], [9.357, 4.074, 6.177], [6.7, 7.83, 8.643], [0.802, 9.751, 7.657], [1.104, 6.541, 10.273], [0.252, 5.694, 9.138], [4.373, 0.968, 6.079], [9.897, 6.681, 8.138], [2.63, 5.498, 6.195], [8.233, 6.901, 10.724], [3.447, 0.871, 9.08], [5.36, 9.277, 14.663], [0.571, 9.79, 10.14], [5.976, 3.018, 12.24], [10.141, 6.058, 12.358], [7.42, 2.819, 6.899], [1.883, 1.278, 8.897], [4.114, 4.71, 13.054], [0.444, 3.66, 6.089], [4.423, 2.023, 8.515], [1.805, 4.212, 6.82], [0.62, 0.262, 8.896], [7.682, 8.998, 12.905], [3.784, 10.035, 8.219], [9.432, 7.019, 6.598], [6.34, 7.835, 7.065], [5.344, 1.505, 14.618], [9.72, 4.834, 10.04], [6.765, 7.226, 10.115], [2.25, 6.507, 12.878], [8.34, 2.939, 5.491], [7.462, 1.465, 7.832], [5.052, 7.041, 13.367], [3.676, 0.47, 10.627], [4.448, 3.488, 12.075], [9.008, 5.584, 11.286], [3.862, 6.286, 12.647], [3.541, 6.37, 7.243], [8.438, 3.956, 7.575], [5.97, 0.221, 12.377], [2.795, 9.296, 5.921], [7.567, 3.0, 11.826], [5.598, 9.187, 6.501], [7.644, 10.493, 10.222], [0.24, 7.899, 6.054], [0.332, 9.896, 11.713], [7.583, 3.462, 19.968], [5.978, 3.602, 16.147], [2.064, 6.96, 17.841], [0.692, 6.778, 16.302], [7.582, 10.463, 19.968], [3.744, 1.708, 20.465], [0.149, 9.157, 14.739], [1.079, 6.958, 21.56], [7.626, 1.71, 21.925], [10.111, 6.96, 20.166], [10.11, 3.459, 20.168], [7.349, 3.541, 17.88], [2.373, 5.208, 21.936], [1.079, 3.458, 21.561], [0.959, 8.729, 17.847], [6.2, 1.935, 18.113], [8.691, 1.858, 18.279], [7.626, 5.21, 21.923], [6.333, 3.457, 21.555], [3.472, 8.775, 18.307], [8.996, 5.209, 20.452], [2.072, 3.443, 17.843], [4.68, 5.261, 16.694], [7.567, 10.449, 17.673], [-0.067, 1.708, 21.981], [0.973, 1.641, 17.873], [7.919, 1.155, 15.721], [5.187, 1.707, 21.986], [3.489, 3.54, 16.405], [3.598, -0.047, 13.314], [1.079, 10.457, 21.561], [-0.068, 5.209, 21.982], [2.333, 6.961, 19.979], [6.228, 8.61, 18.075], [10.057, 5.184, 16.778], [8.744, 5.166, 18.355], [4.794, 1.837, 16.713], [10.109, 10.458, 20.169], [7.972, 9.026, 15.569], [3.46, 1.663, 18.282], [4.857, 10.458, 20.173], [6.333, 6.957, 21.554], [2.374, 1.711, 21.937], [5.186, 8.707, 21.986], [4.773, 8.703, 16.696], [8.996, 1.708, 20.453], [9.633, 10.411, 16.969], [2.331, 3.462, 19.978], [7.584, 6.962, 19.968], [7.345, 6.952, 17.828], [3.48, 6.951, 16.398], [2.374, 8.71, 21.934], [3.746, 8.708, 20.463], [8.695, 8.553, 18.279], [9.849, 8.415, 16.457], [5.186, 5.208, 21.986], [7.625, 8.709, 21.922], [8.613, 3.632, 16.171], [2.026, 10.42, 17.955], [9.908, 1.901, 16.525], [-0.068, 8.707, 21.983], [4.857, 3.458, 20.173], [8.659, 6.649, 16.277], [6.333, 10.457, 21.555], [8.997, 8.708, 20.452], [0.979, 5.197, 18.241], [6.152, 5.259, 18.089], [5.65, 10.52, 16.802], [4.858, 6.957, 20.171], [3.744, 5.208, 20.464], [2.331, 10.464, 19.978], [3.49, 5.228, 18.32], [8.192, 2.235, 13.079], [0.164, 1.192, 14.776], [5.966, 6.968, 16.117], [0.684, 3.567, 16.319], [6.717, 7.842, 14.315], [8.957, 10.379, 14.266], [9.523, 0.012, 12.288], [7.199, 2.674, 14.748], [2.92, 10.373, 16.127], [1.605, 10.403, 14.542]]}, "run_times": ["melt and quench of 2 cells with the learned potential PET-MAD, 64 runs (154 atoms): 1,883 to 4,346 s each on 4 vCPUs (AMD EPYC, Intel Xeon).", "r²SCAN relaxation, 128 runs (154 atoms): 101 to 874 s each on 16 vCPUs (AMD EPYC, Intel Xeon).", "HSE06 single point, 4 runs (154 atoms): 328 to 434 s each on 16 vCPUs (AMD EPYC)."]}